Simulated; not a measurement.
{"step": "N–H + H′₂ → N–H′ + HH′", "site": "a dangling bond on N, backed by two Si", "place": "1.6 Å into the amorphous Si₃N₄ from interface 1, Si(001) under Si₃N₄", "stack": "Si₃N₄ on Si(001)", "series": ["the step X–H + H′₂ → X–H′ + HH′ (X is the site's own atom), at the dangling bonds in a stack of Si₃N₄ on Si(001)"], "model": "The clean cell has 253 atoms and is 11.5 × 11.5 Å in the plane. It repeats 19 Å of Si and 10 Å of amorphous Si₃N₄, with no vacuum. In the plane the Si has r²SCAN's lattice constant (a = 5.444 Å). The film is one small network of about 2.9 g/cm³, which stands in for the glass. 12% of its atoms are H, which its band edges and permittivity leave out. The channel's atoms with one, two and three bonds to N number 1, 6 and 2 at interface 1, and 2, 5 and 3 at interface 2. The cell has one twofold N atom and one fourfold N atom. The cell is one of 48 networks that were annealed by switching bonds under a model of springs, with 18 H atoms on chosen sorts of site. The learned potential PET-MAD relaxed the lowest, and r²SCAN chose among eight for a low energy, a clean gap, a small field in the channel and a usual density. The cell was aged until 47 anneals and pushes with PET-MAD proposed nothing that r²SCAN put 0.01 eV lower. r²SCAN then relaxed its atoms and its period. A real interface has many local structures, and this is only one.", "method": "Plane-wave PAW DFT in our DFT code, with waves that fade out about a cutoff of 510 eV and end at 561, the one k-point (¼, ¼, ¼) and 0.01 eV of Gaussian smearing. A model of springs sketched routes for this step, with its possible partners and the sides from which they meet. PET-MAD and another learned potential followed those, and proposed 3 routes. The meta-GGA r²SCAN took a single point at each one's top, and relaxed the ends of each, with all atoms free in a fixed lattice. It ran a climbing-image nudged elastic band of five inner images on 2 of them, and the one with about the lowest top is given, with a preference for the named bonds and for low ends. The screened hybrid HSE06 then relaxed that route's ends and band again. The values in the double range-separated hybrid HISS are single points on HSE06's structures. The values in r²SCAN+rVV10 and the GGA RPBE are single points on r²SCAN's structures. The periodic images of each stage's fitted dipole are removed by this study's own model of layered dielectrics. Every functional's start, top and end were solved with a search for lower electronic states. This is one step at one site of one model, and another mechanism can be lower. The energies have no vibrations, tunnelling or temperature.", "known_errors": "Against 10 measured activation energies of H₂'s reaction with dangling bonds and of the H's loss, with zero-point terms, HSE06 was 0.35 eV off on average (16% of their size). That missed our marks, but beat predicting no change between like cases. The others' mean misses were: HISS 0.36 eV (17%), r²SCAN 0.39 eV (18%). At the Si and Ge of a channel, its barriers counted from H₂ in the gas were on average 0.33 eV too low (21%), and its energies to free an H atom 0.48 eV too high (18%). Some of the measured barriers count from H₂ dissolved in the oxide, which could move that first error by 0.1 eV (6%) either way. Those are all in Si, SiGe, SiC or SiO₂, and no other material's, passivant's or step's energy was checked. In 162 cases drawn at random, a wider search from another seed found a top over 0.1 eV lower in r²SCAN for 11, by up to 1.05 eV (65% of its barrier). In 124 cases, VASP's r²SCAN barrier on the same structures differed by 0.01 eV on average (0.9%).", "notes": ["In HSE06 the program warned that an end may lie above its minimum, which would make the barrier from it too low.", "In HSE06 the path passes a well of at least 1.26 eV, so it is more than one step, and only one of its tops was climbed.", "In r²SCAN the path passes a well of at least 0.84 eV, so it is more than one step, and only one of its tops was climbed."], "conventions": "The reaction energy is the end's less the start's. Each is this route's own local minimum, with the reactants or the products side by side, and their lowest form can lie well under it. Atoms keep their numbers in the clean stack, but for added ones and the site's own H, which follow those, and z runs across the layers. Each near atom is given in one periodic image, so a bond may cross the cell's edge. An IAO charge is an atom's charge in our DFT code's intrinsic atomic orbitals.", "bonds_in_HSE06": {"broken": ["N133–H254", "H255–H256"], "formed": ["N133–H255", "H254–H256"]}, "barrier_eV": {"HSE06": 2.24, "HISS": 2.46, "r²SCAN": 2.22, "r²SCAN+rVV10": 2.22, "RPBE": 2.09}, "reverse_barrier_eV": {"HSE06": 2.24, "HISS": 2.46, "r²SCAN": 2.22, "r²SCAN+rVV10": 2.22, "RPBE": 2.09}, "reaction_energy_eV": {"HSE06": 0.0, "HISS": 0.0, "r²SCAN": 0.0, "r²SCAN+rVV10": 0.0, "RPBE": 0.0}, "eV over the neutral passivated site alone and H₂ in the gas": {"start": {"HSE06": 0.66, "HISS": 0.6, "r²SCAN": 0.6, "r²SCAN+rVV10": 0.5, "RPBE": 0.98}, "top": {"HSE06": 2.9, "HISS": 3.07, "r²SCAN": 2.83, "r²SCAN+rVV10": 2.72, "RPBE": 3.07}, "end": {"HSE06": 0.66, "HISS": 0.6, "r²SCAN": 0.6, "r²SCAN+rVV10": 0.5, "RPBE": 0.98}}, "agreement_of_the_functionals": {"spread_of_the_barrier": "0.37 eV, or 17% of HSE06's barrier", "all_give_the_reaction_energy_one_sign": true}, "paths": {"HSE06": {"distance_along_it_angstrom": [0.0, 1.61, 3.15, 4.25, 5.86, 8.19, 9.15], "uncorrected_energy_eV": [0.0, 1.24, -0.02, 0.15, 2.24, 0.14, 0.0], "lengths_angstrom": {"N133–H254": [1.01, 1.02, 1.02, 1.03, 1.28, 2.58, 2.87], "N133–H255": [2.22, 1.28, 1.02, 1.02, 1.02, 1.01, 1.01], "H254–H256": [2.62, 2.59, 2.97, 2.55, 1.11, 0.74, 0.74], "H255–H256": [0.74, 1.06, 2.36, 2.59, 2.29, 2.17, 2.13]}}, "r²SCAN": {"distance_along_it_angstrom": [0.0, 1.8, 3.47, 5.39, 6.95, 8.51, 8.96], "uncorrected_energy_eV": [0.0, 0.94, 0.1, 2.23, 0.54, 0.03, 0.0], "lengths_angstrom": {"N133–H254": [1.01, 1.02, 1.02, 1.29, 2.36, 2.86, 2.85], "N133–H255": [2.21, 1.09, 1.02, 1.02, 1.02, 1.01, 1.01], "H254–H256": [2.62, 2.72, 2.7, 1.1, 0.74, 0.74, 0.74], "H255–H256": [0.74, 1.37, 2.51, 2.28, 2.16, 2.25, 2.11]}}}, "hydrogen's_vibrations_in_r²SCAN": {"moving_atoms_with_all_others_held": ["H254", "H255", "H256"], "harmonic_modes_per_cm": {"start": [311, 351, 505, 560, 611, 795, 1183, 3383, 4430], "top": ["1392i", 724, 879, 995, 1095, 1306, 1418, 1639, 3271], "end": [322, 350, 513, 563, 615, 796, 1184, 3383, 4424]}, "zero_point_energy_to_add_eV": {"barrier": {"H": -0.05, "D": -0.035}, "reverse_barrier": {"H": -0.051, "D": -0.036}, "reaction_energy": {"H": 0.001, "D": 0.001}}}, "rates": {"about": "Estimates as (kT/h) exp(−barrier/kT), with any zero-point term above, and with no entropy or tunnelling. They are for atoms that already lie as at that end, so the supply of a reactant isn't in them. A barrier under 0.15 eV has none, nor has a path with no top between its ends, or an end that is held or that lies over a dip. The isotope ratio is from the harmonic partition functions of the modes above. An error of 0.1 eV is a factor of 18 at 125 °C, and of 6 at 400 °C.", "forward at 125 °C": {"log10_per_second": {"HSE06": -14.8, "HISS": -17.6, "r²SCAN": -14.5, "r²SCAN+rVV10": -14.5, "RPBE": -12.9}, "spread_in_decades": 4.7, "rate_over_that_with_D_for_every_moving_H": 2.8}, "forward at 400 °C": {"log10_per_second": {"HSE06": -3.2, "HISS": -4.9, "r²SCAN": -3.1, "r²SCAN+rVV10": -3.1, "RPBE": -2.1}, "spread_in_decades": 2.8, "rate_over_that_with_D_for_every_moving_H": 2.3}, "reverse at 125 °C": {"log10_per_second": {"HSE06": -14.8, "HISS": -17.6, "r²SCAN": -14.5, "r²SCAN+rVV10": -14.5, "RPBE": -12.9}, "spread_in_decades": 4.7, "rate_over_that_with_D_for_every_moving_H": 2.8}, "reverse at 400 °C": {"log10_per_second": {"HSE06": -3.2, "HISS": -4.9, "r²SCAN": -3.1, "r²SCAN+rVV10": -3.1, "RPBE": -2.1}, "spread_in_decades": 2.8, "rate_over_that_with_D_for_every_moving_H": 2.3}}, "electrons_in_HSE06": {"gap of Si, eV": 1.13, "start": {"iao_charges": {"H254": 0.31, "H255": 0.0, "H256": 0.01, "N133": -1.03}}, "top": {"iao_charges": {"H254": 0.24, "H255": 0.29, "H256": -0.28, "N133": -0.88}}, "end": {"iao_charges": {"H254": 0.01, "H255": 0.31, "H256": 0.0, "N133": -1.03}}}, "ends_in_HSE06": {"start": [{"atom": "H254", "bonds_angstrom": {"N133": 1.013}}, {"atom": "H255", "bonds_angstrom": {"H256": 0.74}}, {"atom": "H256", "bonds_angstrom": {"H255": 0.74}}, {"atom": "N133", "bonds_angstrom": {"H254": 1.013, "Si158": 1.69, "Si186": 1.736}, "bond_angles_degrees": [110.7, 112.7, 128.3]}], "end": [{"atom": "H254", "bonds_angstrom": {"H256": 0.74}}, {"atom": "H255", "bonds_angstrom": {"N133": 1.013}}, {"atom": "H256", "bonds_angstrom": {"H254": 0.74}}, {"atom": "N133", "bonds_angstrom": {"H255": 1.013, "Si158": 1.69, "Si186": 1.736}, "bond_angles_degrees": [110.7, 112.7, 128.3]}]}, "near_atoms_in_HSE06_angstrom": {"start": {"H256": [-0.41, 0.49, 0.07], "H254": [1.26, 1.77, -1.49], "Si159": [-0.43, -2.2, -0.13], "N133": [1.88, 0.97, -1.59], "H255": [0.31, 0.47, -0.11], "N227": [-0.04, -1.42, -1.66], "N233": [0.16, -1.88, 1.52], "H140": [2.2, 0.13, 1.12], "Si175": [0.4, -0.34, 2.5], "N251": [-0.6, 1.09, 2.26], "Si158": [1.13, -0.33, -2.38], "N242": [-2.82, 0.7, -0.18], "N139": [2.06, 0.11, 2.13], "N250": [0.96, 2.87, 0.69], "N208": [-1.01, 2.76, -1.08], "Si191": [-2.41, 1.82, -1.48], "N238": [2.34, -1.58, -2.29], "Si186": [3.54, 1.47, -1.68], "Si168": [2.42, 3.58, 0.34], "N239": [3.22, 3.02, -1.05], "N229": [4.33, 0.1, -0.9], "N212": [0.99, 4.1, -2.83], "Si174": [2.52, 4.35, -1.94]}, "top, those over 0.1 Å from the start": {"H256": [0.0, 0.0, 0.0], "H254": [0.74, 0.64, -0.52], "Si159": [-0.37, -1.89, -0.14], "N133": [1.78, 0.63, -1.26], "H255": [2.18, -0.1, -0.67], "N227": [-0.06, -1.49, -1.85], "H140": [2.15, 0.4, 1.19], "Si158": [1.14, -0.42, -2.51], "N238": [2.37, -1.65, -2.4], "N239": [3.07, 2.93, -1.08]}, "end, those over 0.1 Å from the start": {"H256": [0.3, 0.47, -0.11], "H254": [-0.41, 0.49, 0.07], "H255": [1.26, 1.77, -1.49]}}, "other_routes_in_r²SCAN": ["Its top lies 0.29 eV under the given one's, and in it N208–H254 also breaks and N133–H254 doesn't change as named."], "run_times": ["r²SCAN relaxation in our DFT code (253 atoms): 48 s on 16 vCPUs (AMD EPYC).", "r²SCAN single point with a search for lower states in our DFT code (253 atoms): 81 s on 16 vCPUs (AMD EPYC).", "sketches of the reaction's routes from a model of springs: 3 s on 2 vCPUs (Intel Xeon).", "searches for saddles and their ends with a learned potential, and not DFT (255 atoms): 34 s on one shared H100.", "r²SCAN single point in our DFT code, 3 runs (255 atoms): 43 to 101 s each on 16 vCPUs (Intel Xeon, Intel Xeon 6975P-C).", "r²SCAN relaxation of a reaction's end in our DFT code, 5 runs (255 atoms): 66 to 246 s each on 16 vCPUs (AMD EPYC, Intel Xeon).", "search of the reaction's routes with the learned potential PET-MAD (255 atoms): 1,020 s on 16 vCPUs (Intel Xeon).", "r²SCAN relaxation of a reaction's end in our DFT code (255 atoms): 10 s on one H100.", "r²SCAN elastic band in our DFT code, 2 runs (255 atoms): 51 to 53 s each on one H100.", "r²SCAN single point with a search for lower states in our DFT code, 3 runs (255 atoms): 10 to 14 s each on one H100.", "HSE06 relaxation in our DFT code (253 atoms): 280 s on 16 vCPUs (AMD EPYC).", "HSE06 single point with a search for lower states in our DFT code (253 atoms): 389 s on 32 vCPUs (AMD EPYC).", "HSE06 relaxation of a reaction's end in our DFT code, 2 runs (255 atoms): 16 to 19 s each on one H100.", "HSE06 elastic band in our DFT code (255 atoms): 121 s on one H100.", "HSE06 single point with a search for lower states in our DFT code, 3 runs (255 atoms): 30 to 35 s each on one H100.", "HISS single point with a search for lower states in our DFT code, 3 runs (255 atoms): 43 to 45 s each on one H100.", "HISS single point with a search for lower states in our DFT code (253 atoms): 376 s on 32 vCPUs (AMD EPYC).", "RPBE single point with a search for lower states in our DFT code, 3 runs (255 atoms): 11 to 13 s each on one H100.", "RPBE single point with a search for lower states in our DFT code (253 atoms): 102 s on 16 vCPUs (AMD EPYC).", "r²SCAN+rVV10 single point with a search for lower states in our DFT code, 3 runs (255 atoms): 11 to 15 s each on one H100.", "r²SCAN+rVV10 single point with a search for lower states in our DFT code (253 atoms): 123 s on 16 vCPUs (AMD EPYC).", "r²SCAN displacements of hydrogen in our DFT code, 3 runs (255 atoms): 466 to 785 s each on 16 vCPUs (Intel Xeon)."]}